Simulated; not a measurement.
{"step": "Ru(acac)2(CO)2* → Ru(CH3C(O)CHC(CH2)O)(acac)(CO)2* + H*", "covered_by": "Al*, 10 in the cell, or 5.9 a nm²", "abbreviations": {"acac": "acetylacetonate, C5H7O2"}, "face": "Ru(10-15)", "about": "Part of a network of reactions for the thermal atomic layer deposition of Ru on itself. The slab was cut from the crystal at rev-vdW-DF2's lattice (a = 2.711, c = 4.276 Å), and is 7.2 Å thick, with its lowest 50% of atoms held. It has narrow (0001) terraces, between steps of both close-packed sorts. In rev-vdW-DF2's tests of this slab with Cl, CO and an adatom, a finer k-mesh than the energies' moved an energy of adsorption by up to 0.01 eV (0.6%), a wider cell (where the site was the same) by 0.01 eV (0.6%), and more held layers by 0.13 eV (7.0%), where the percentages are of those energies' mean size.", "method": "Plane-wave PAW DFT in our DFT code. rev-vdW-DF2 made the structures and vibrations, from starts that learned potentials proposed, and r²SCAN+rVV10, optB88-vdW and RPBE are single points on those structures. optB88-vdW is close kin to rev-vdW-DF2, so their agreement shows little. RPBE has no dispersion, so it binds large fragments too weakly, to the slab and to each other. A star marks what is adsorbed. Energies are electronic, with no zero-point energy unless they say so. PET-MAD ran with D3 dispersion. The slab is Ru100, with its lowest 50 atoms held, in a cell of 1.69 nm² by 27.5 Å, with a dipole correction. Its k-mesh is 2×2 shifted for structures and 2×2 shifted for energies, which are extrapolated from a Gaussian smearing of 0.2 eV. Each energy had a search for lower electronic states. rev-vdW-DF2's also tested for a magnet, and the other methods have spin only where it found one. In a bond or a structure the slab's atoms are marked (s) and the layer's (l), and z is from the slab's highest atom under the layer alone. Atoms count as bonded within 1.22 times the sum of their covalent radii plus 0.1 Å, and hollows of different stacking aren't told apart. Wavenumbers are with the slab held still, so by the reduced mass the stretch of a bond to one of its atoms is too low, by up to about half where that atom is much the lighter. The layer is held still too, so the stretch of a heavy atom's bond to one of its light atoms can be several times too low. The layer serves as the surface. Its atoms stay near their places in the lowest arrangement found in which all touch the slab, and none of the slab's moves by over about 1.8 Å. Each energy is taken against that layer alone. Whatever the equation names is added to the whole layer. Whether such a layer would form, or last at a process's temperature, isn't tested here. Each reactant and product is at its lowest found, in a cell of its own with the whole layer.", "the_layer_alone_in_rev-vdW-DF2": {"copies_by_their_bonds": {"Al to 5 Ru": 10}, "contacts_of_bonding_length_between_copies": {"Al–Al": 10}}, "search": "The learned potential PET-MAD began 18 scans and 40 guesses with the bonds half made, and refined the lowest. DFT tried 2 of its lowest paths, and a lower one may exist. Moves between sites are taken to be faster than the step.", "known_errors": ["Against 15 barriers of small molecules on Ru, Rh, Ir and NiAl, derived from measurements (three are those of functionals that match molecular beams, one of them RPBE), the mean absolute error was 0.41 eV (46% of the mean size) in rev-vdW-DF2, 0.50 (55%) in r²SCAN+rVV10, 0.35 (39%) in optB88-vdW and 0.16 (18%) in RPBE. On average rev-vdW-DF2 put the 7 from the gas 0.56 eV (77%) too low, the 5 splittings on the surface 0.29 eV (31%) too low and the 3 recombinations 0.28 eV (22%) too high. In rev-vdW-DF2, 29 differences between them of over 0.2 eV (0.87 on average) were 58% off, and 86% had the right sign. So rev-vdW-DF2 missed our pass mark (0.2 eV and 25%, with differences under 50% off and 85% right in sign). RPBE met it. Trends between faces are barely tested. No measured case had a halogen, a precursor or a large ligand, or was on Mo or a silicide.", "In all 26 whole reactions that were checked against tabulated enthalpies (of metal halides, carbonyls and RuO₄), all four methods put the way from the gaseous precursor to the film too far uphill, by a mean 1.6 to 1.9 eV a molecule (47% to 57% of the mean size). Their spread doesn't show this error, and how it's shared among the steps is unknown.", "That check is of clean faces. Among spectators only two values were checked, water's binding among O on Ru and CO's barrier to burning among O on Rh (with 0.44 of a layer, against the measured 0.5), and the mean absolute error was 0.18 eV (20% of the mean size) in rev-vdW-DF2, 0.33 (37%) in r²SCAN+rVV10, 0.18 (21%) in optB88-vdW and 0.27 (30%) in RPBE. These are too few for a pass.", "A lower arrangement may exist. A fragment that is no step's reactant has seldom had such a start.", "Of 161 random states and tops on covered faces, a search twice as long from another seed found one lower by over 0.1 eV for 29 (18%), by 1.12 eV at most, and only a higher one for 25. It found one for 1 of the 2 that had none.", "In 14 random cases with no spin in the narrower cells, VASP's r²SCAN+rVV10 gave the saddles' heights over their two ends within 0.008 eV of this program's on average (1.0% of their mean size), and 0.04 eV at worst."], "outcome": "The top is a saddle that was converged on DFT's forces, with a negative curvature along its mode. DFT relaxations from its two sides gave the structures before and after it. Those could stop at 0.05 eV/Å, so either may be a shelf and no true minimum.", "top_above_the_reactants_eV": {"covered": {"rev-vdW-DF2": 0.57, "r²SCAN+rVV10": 0.58, "optB88-vdW": 0.62, "RPBE": 0.67, "range": "0.10 eV, 16% of their mean size (0.05 eV without RPBE)"}}, "top_above_the_free_molecule_eV": {"covered": {"rev-vdW-DF2": -3.96, "r²SCAN+rVV10": -4.5, "optB88-vdW": -3.97, "RPBE": -0.76, "range": "3.74 eV, 113% of their mean size (0.54 eV without RPBE)", "signs": "agree"}, "clean": {"rev-vdW-DF2": -3.11, "r²SCAN+rVV10": -3.93, "optB88-vdW": -2.97, "RPBE": 0.76}}, "rise_of_the_top_from_the_clean_face_eV": {"rev-vdW-DF2": -0.85, "r²SCAN+rVV10": -0.57, "optB88-vdW": -1.0, "RPBE": -1.52, "range": "0.95 eV, 96% of their mean size (0.43 eV without RPBE)", "signs": "agree"}, "rates": {"about": "By transition-state theory, at kT/h over the highest in free energy of the top and the two sides, with no tunnelling, diffusion or count of equivalent paths. Where two fragments meet, a constant is per site, and is to be multiplied by both coverages. The adsorbate's atoms vibrate harmonically on a rigid slab, with imaginary modes and those under 50 cm⁻¹ raised to that, which understates the entropy of what is loosely bound. They leave out the layer's own vibrations and the entropy of its arrangements. The products apart have no energy here, so no rise to them is counted.", "°C": [200, 300, 400], "forward": {"rev-vdW-DF2_zero_point_change_to_the_top_eV": -0.12, "rev-vdW-DF2_prefactor_over_the_top_at_300_°C_per_s": "1.5e+12", "log10_rate_constant_per_s": {"rev-vdW-DF2": [7.3, 8.2, 8.8], "r²SCAN+rVV10": [7.3, 8.1, 8.8], "optB88-vdW": [6.8, 7.8, 8.5], "RPBE": [6.3, 7.4, 8.1], "range": [1.0, 0.8, 0.7], "range_without_RPBE": [0.5, 0.4, 0.3]}}, "from_the_gas": {"about": "Of an ideal gas that is trapped at every collision, and then either leaves or takes this step, on 15 sites a nm².", "collisions_per_site_and_s_at_10_Pa": [4300.0, 3900.0, 3600.0], "log10_chance_per_collision": {"rev-vdW-DF2": [0.0, 0.0, 0.0], "r²SCAN+rVV10": [0.0, 0.0, 0.0], "optB88-vdW": [0.0, 0.0, 0.0], "RPBE": [0.0, -0.1, -0.8], "range": [0.0, 0.1, 0.8], "range_without_RPBE": [0.0, 0.0, 0.0]}}}, "in_rev-vdW-DF2": {"apart": {"Ru(acac)2(CO)2*": "Ru to 3 Ru; O to 1 Al (×2); C to 1 Al; C to 1 Al and 2 Ru; O to 2 Al (×2); C to 2 Ru"}, "along_the_path": {"before": {"eV_against_the_top_on_the_structures_mesh": -0.34, "parting_C2–H4_Å": 1.13, "bonded": "Ru to 1 Al and 2 Ru; O to 1 Al (×4); C to 1 Al; C to 1 Ru (×2)"}, "top": {"eV_against_the_top_on_the_structures_mesh": 0.0, "parting_C2–H4_Å": 1.51, "bonded": "Ru to 1 Al and 2 Ru; H to 1 Ru; O to 1 Al (×4); C to 1 Al; C to 1 Ru (×2)"}, "after": {"eV_against_the_top_on_the_structures_mesh": -0.62, "parting_C2–H4_Å": 2.43, "bonded": "Ru to 1 Al and 2 Ru; C to 1 Ru (×3); H to 3 Ru; O to 1 Al (×4); C to 1 Al"}}, "at_the_top": {"bonds_to_the_slab_Å": {"Ru1–Al(l)": [2.52], "Ru1–Ru(s)": [2.71, 2.77], "H4–Ru(s)": [1.83], "O7–Al(l)": [1.86], "C8–Al(l)": [2.2], "O21–Al(l)": [1.78], "C30–Ru(s)": [1.96], "O31–Al(l)": [1.93], "C32–Ru(s)": [1.95], "O33–Al(l)": [1.95]}, "own_bonds_Å": {"C2–C6": 1.43, "C6–O7": 1.31, "C6–C8": 1.46, "C8–C10": 1.46, "C10–C11": 1.51, "Ru1–O15": 2.14, "C10–O15": 1.26, "C16–C20": 1.49, "C20–O21": 1.3, "C20–C22": 1.39, "C22–C24": 1.42, "C24–C25": 1.51, "Ru1–O29": 2.06, "C24–O29": 1.27, "Ru1–C30": 1.94, "C30–O31": 1.27, "Ru1–C32": 1.96, "C32–O33": 1.27}, "bader_charge_e": -3.35, "bader_charges_e": {"Ru1": 0.45, "C2": -0.12, "C6": 0.69, "O7": -1.31, "C8": -0.45, "C10": 0.85, "C11": -0.0, "O15": -1.15, "C16": -0.0, "C20": 0.72, "O21": -1.37, "C22": -0.04, "C24": 0.8, "C25": 0.01, "O29": -1.12, "C30": 0.48, "O31": -1.31, "C32": 0.48, "O33": -1.31}, "work_function_eV": {"the_layer_alone": 4.55, "with_it": 3.9}, "wavenumbers_cm-1": "984i 32 43 53 60 69 80 90 100 102 119 137 145 152 155 163 177 181 186 202 203 213 243 244 258 292 314 330 341 361 366 388 433 451 459 466 487 490 525 529 535 539 558 616 617 633 648 651 756 785 833 906 924 942 943 963 989 993 1004 1005 1010 1018 1023 1165 1191 1228 1251 1321 1324 1330 1337 1338 1340 1361 1370 1387 1400 1403 1417 1418 1420 1428 1432 1499 1536 1541 2856 2924 2948 2953 2978 2983 3008 3015 3039 3046 3054 3091 3106", "structure_Å": "Ru1 0.00 0.00 2.36; C2 -5.32 -0.96 2.37; H3 -6.02 -0.42 3.02; H4 -5.86 -0.37 1.09; H5 -5.43 -2.05 2.38; C6 -3.98 -0.48 2.33; O7 -3.05 -1.27 1.84; C8 -3.72 0.93 2.58; H9 -4.65 1.48 2.78; C10 -2.64 1.43 3.42; C11 -2.89 2.72 4.16; H12 -1.97 3.06 4.65; H13 -3.69 2.59 4.91; H14 -3.23 3.50 3.45; O15 -1.52 0.87 3.58; C16 -2.70 -4.53 3.19; H17 -2.24 -5.47 2.86; H18 -3.38 -4.23 2.37; H19 -3.28 -4.69 4.10; C20 -1.66 -3.47 3.36; O21 -0.88 -3.23 2.35; C22 -1.52 -2.79 4.56; H23 -2.17 -3.10 5.38; C24 -0.59 -1.75 4.84; C25 -0.51 -1.19 6.24; H26 0.53 -1.23 6.58; H27 -0.80 -0.13 6.21; H28 -1.15 -1.73 6.95; O29 0.21 -1.24 3.99; C30 1.76 -0.43 1.67; O31 2.87 -0.09 2.18; C32 0.52 1.77 1.68; O33 1.40 2.51 2.20; Ru(s) -0.46 1.44 0.04; Ru(s) 0.90 -1.01 0.02; Al(l) -1.68 -0.80 0.66; Ru(s) -6.33 -1.81 0.06; Al(l) -3.06 1.61 0.59; Al(l) -0.42 -3.26 0.63; Al(l) 4.00 0.68 0.82; Al(l) 2.64 3.11 0.83"}}, "notes": ["The two faces' tops are bound in unlike ways, so their difference includes a change of path."], "run_times": ["a search for a fragment's layers with the learned potential PET-MAD (135 atoms): 1,962 s on 16 vCPUs (AMD EPYC).", "anneals by molecular dynamics, and relaxations with a learned potential, and not DFT (110 atoms): 121 s on one shared H100.", "relaxations with a learned potential, and not DFT (110 atoms): 2 s on one shared H100.", "rev-vdW-DF2 relaxation of a slab in our DFT code, 2 runs (110 atoms): 91 to 99 s each on 16 vCPUs (AMD EPYC).", "rev-vdW-DF2 single point on a slab in our DFT code, with a search for lower electronic states, 4 runs (110 to 143 atoms): 54 to 3,201 s each on 16 vCPUs (AMD EPYC).", "a search for a fragment's poses with the learned potential PET-MAD (143 atoms): 2,476 s on 16 vCPUs (AMD EPYC).", "a search for a step's saddles with the learned potential PET-MAD (143 atoms): 2,707 s on 16 vCPUs (AMD EPYC).", "rev-vdW-DF2 search for a saddle and its ends in our DFT code, with the learned potential PET-MAD choosing the steps (143 atoms): 3,566 s on 16 vCPUs (Intel Xeon).", "r²SCAN+rVV10 single point on a slab in our DFT code, with a search for lower electronic states, 2 runs (110 to 143 atoms): 376 to 433 s each on 16 vCPUs (AMD EPYC, Intel Xeon).", "optB88-vdW single point on a slab in our DFT code, with a search for lower electronic states, 2 runs (110 to 143 atoms): 118 to 177 s each on 16 vCPUs (AMD EPYC).", "RPBE single point on a slab in our DFT code, with a search for lower electronic states, 2 runs (110 to 143 atoms): 60 to 86 s each on 16 vCPUs (AMD EPYC).", "rev-vdW-DF2 force constants of an adsorbate by finite differences in our DFT code, 6 runs (143 atoms): 1,534 to 3,620 s each on 16 vCPUs (AMD EPYC, Intel Xeon)."]}